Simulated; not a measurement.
{"material": "amorphous Ba₀.₇La₀.₃O₁.₁₅ on GaN", "family": "amorphous insulators on GaN and silicon carbide", "design": {"channel": "GaN", "host": "Ba", "guest": "La", "share": 0.3, "nitrogen": 0}, "what": "one periodic stack of amorphous Ba₀.₇La₀.₃O₁.₁₅ and GaN(0001), with two interfaces", "formula": "Ba32Ga120La14H18N120O62", "method": "Quenched from the melt with the learned potential PET-MAD, and partly relaxed in r²SCAN with the channel's inner planes held. The barriers use this stack's line-up, HSE06 edges for the channel, and dielectric-dependent PBE0 edges for the vibrating glass. The channel is two mirrored halves, whose backs are capped with hydrogen and face each other across a gap.", "check_against_measurements": {"summary": "Barriers for holes were compared with 18 photoemission values from three groups, mostly of simple oxides on GaN. A change of insulator within one group's values was 0.63 eV off, against 1.03 eV for predicting no change, but among the metal oxides alone it was hardly better than predicting no change. Barriers for electrons failed the same check (1.6 eV off, no better than no change), and oxynitrides, the interface's own dipole and the other properties are unchecked.", "properties": {"barrier for holes": {"bar": "missed, with an error in a change of 0.63 eV, where 0.5 was allowed and predicting no change gives 1.03", "least_change_taken_as_resolved": "0.65 eV"}}, "failed": {"barrier for electrons": "an error in a change of 1.63 eV, against a bar of 0.50 and 1.60 for predicting no change"}}, "known_limit": "Against 12 measured cases on GaN and SiC, ten of this method's conduction edges were within about 0.8 eV, as often high as low. MgO's was about 3 eV too low, and that of an oxide of Al and Ti 1.5 eV too high. So a change in the barrier for electrons between insulators was no better than predicting none.", "caveats": ["By our own rule, a cell is partly crystallised if its cations' strongest Bragg peak is over half a perfect crystal's. Glassy ones have 0.15 to 0.4 of it, and some lie between.", "The hybrid's gaps of these glasses can miss those of real films by about 2 eV either way. Silica's is 9.9 eV against a measured 8.9 (Afanas'ev and Stesmans, 2000), and MgO's barriers on GaN are 2.3 eV for holes and 0.1 for electrons, against a measured 1.2 and 2.8 (Supardan and colleagues, 2019)."], "quench_ps": 13.8, "partly_crystallised": false, "strongest_bragg_peak_of_the_cations": 0.184, "barriers_ev": {"electrons": 0.932, "holes": 0.1}, "r2scan_gap_at_one_k_point_ev": 1.684, "largest_force_left_ev_angstrom": 0.356, "structure_from_learned_potential": {"lattice_angstrom": [[9.567, 5.524, 0.0], [-9.567, 5.524, 0.0], [0.0, 0.0, 54.486]], "sites_fractional": [["Ga", 0.02, 0.5029, 0.5114], ["Ga", 0.155, 0.8259, 0.5167], ["Ga", 0.9999, 0.0052, 0.5174], ["Ga", 0.1684, 0.3517, 0.5119], ["Ga", 0.3195, 0.6511, 0.5122], ["Ga", 0.3326, 0.1685, 0.5177], ["Ga", 0.5028, 0.5011, 0.517], ["Ga", 0.6674, 0.8383, 0.5161], ["Ga", 0.4887, 0.9864, 0.5167], ["Ga", 0.672, 0.328, 0.517], ["Ga", 0.838, 0.6666, 0.5073], ["Ga", 0.8424, 0.1718, 0.5158], ["N", 0.1696, 0.6754, 0.5008], ["N", 0.3255, 0.9972, 0.505], ["N", 0.1677, 0.1762, 0.5052], ["N", 0.3442, 0.5005, 0.5011], ["N", 0.4933, 0.8228, 0.5037], ["N", 0.5058, 0.3342, 0.5051], ["N", 0.6695, 0.6679, 0.5041], ["N", 0.8342, 0.0017, 0.5036], ["N", 0.6635, 0.1573, 0.5049], ["N", 0.8423, 0.4987, 0.5043], ["N", 0.9997, 0.8396, 0.5026], ["N", 0.9976, 0.3322, 0.5], ["Ga", 0.1675, 0.669, 0.4658], ["Ga", 0.3327, 0.9999, 0.4685], ["Ga", 0.1672, 0.1674, 0.4682], ["Ga", 0.3353, 0.5, 0.466], ["Ga", 0.4996, 0.8328, 0.4676], ["Ga", 0.5002, 0.3331, 0.4686], ["Ga", 0.664, 0.6669, 0.4671], ["Ga", 0.834, 0.0005, 0.4679], ["Ga", 0.6661, 0.1645, 0.4684], ["Ga", 0.8334, 0.4969, 0.4666], ["Ga", 0.003, 0.8371, 0.4666], ["Ga", 0.9989, 0.3317, 0.4653], ["N", 0.0, 0.5, 0.4555], ["N", 0.1667, 0.8333, 0.4555], ["N", 0.0, 0.0, 0.4555], ["N", 0.1667, 0.3333, 0.4555], ["N", 0.3333, 0.6667, 0.4555], ["N", 0.3333, 0.1667, 0.4555], ["N", 0.5, 0.5, 0.4555], ["N", 0.6667, 0.8333, 0.4555], ["N", 0.5, 0.0, 0.4555], ["N", 0.6667, 0.3333, 0.4555], ["N", 0.8333, 0.6667, 0.4555], ["N", 0.8333, 0.1667, 0.4555], ["Ga", 0.0, 0.5, 0.4196], ["Ga", 0.1667, 0.8333, 0.4196], ["Ga", 0.0, 0.0, 0.4196], ["Ga", 0.1667, 0.3333, 0.4196], ["Ga", 0.3333, 0.6667, 0.4196], ["Ga", 0.3333, 0.1667, 0.4196], ["Ga", 0.5, 0.5, 0.4196], ["Ga", 0.6667, 0.8333, 0.4196], ["Ga", 0.5, 0.0, 0.4196], ["Ga", 0.6667, 0.3333, 0.4196], ["Ga", 0.8333, 0.6667, 0.4196], ["Ga", 0.8333, 0.1667, 0.4196], ["N", 0.1667, 0.6667, 0.4079], ["N", 0.3333, 1.0, 0.4079], ["N", 0.1667, 0.1667, 0.4079], ["N", 0.3333, 0.5, 0.4079], ["N", 0.5, 0.8333, 0.4079], ["N", 0.5, 0.3333, 0.4079], ["N", 0.6667, 0.6667, 0.4079], ["N", 0.8333, 1.0, 0.4079], ["N", 0.6667, 0.1667, 0.4079], ["N", 0.8333, 0.5, 0.4079], ["N", 0.0, 0.8333, 0.4079], ["N", 1.0, 0.3333, 0.4079], ["Ga", 0.1667, 0.6667, 0.3719], ["Ga", 0.3333, 1.0, 0.3719], ["Ga", 0.1667, 0.1667, 0.3719], ["Ga", 0.3333, 0.5, 0.3719], ["Ga", 0.5, 0.8333, 0.3719], ["Ga", 0.5, 0.3333, 0.3719], ["Ga", 0.6667, 0.6667, 0.3719], ["Ga", 0.8333, 1.0, 0.3719], ["Ga", 0.6667, 0.1667, 0.3719], ["Ga", 0.8333, 0.5, 0.3719], ["Ga", 0.0, 0.8333, 0.3719], ["Ga", 1.0, 0.3333, 0.3719], ["N", 0.0, 0.5, 0.3602], ["N", 0.1667, 0.8333, 0.3602], ["N", 0.0, 0.0, 0.3602], ["N", 0.1667, 0.3333, 0.3602], ["N", 0.3333, 0.6667, 0.3602], ["N", 0.3333, 0.1667, 0.3602], ["N", 0.5, 0.5, 0.3602], ["N", 0.6667, 0.8333, 0.3602], ["N", 0.5, 0.0, 0.3602], ["N", 0.6667, 0.3333, 0.3602], ["N", 0.8333, 0.6667, 0.3602], ["N", 0.8333, 0.1667, 0.3602], ["Ga", 0.0, 0.5, 0.3243], ["Ga", 0.1667, 0.8333, 0.3243], ["Ga", 0.0, 0.0, 0.3243], ["Ga", 0.1667, 0.3333, 0.3243], ["Ga", 0.3333, 0.6667, 0.3243], ["Ga", 0.3333, 0.1667, 0.3243], ["Ga", 0.5, 0.5, 0.3243], ["Ga", 0.6667, 0.8333, 0.3243], ["Ga", 0.5, 0.0, 0.3243], ["Ga", 0.6667, 0.3333, 0.3243], ["Ga", 0.8333, 0.6667, 0.3243], ["Ga", 0.8333, 0.1667, 0.3243], ["N", 0.1667, 0.6667, 0.3125], ["N", 0.3333, 1.0, 0.3125], ["N", 0.1667, 0.1667, 0.3125], ["N", 0.3333, 0.5, 0.3125], ["N", 0.5, 0.8333, 0.3125], ["N", 0.5, 0.3333, 0.3125], ["N", 0.6667, 0.6667, 0.3125], ["N", 0.8333, 1.0, 0.3125], ["N", 0.6667, 0.1667, 0.3125], ["N", 0.8333, 0.5, 0.3125], ["N", 0.0, 0.8333, 0.3125], ["N", 1.0, 0.3333, 0.3125], ["H", 0.3333, 1.0, 0.2938], ["H", 0.1667, 0.1667, 0.2938], ["H", 0.3333, 0.5, 0.2938], ["H", 0.5, 0.8333, 0.2938], ["H", 0.6667, 0.6667, 0.2938], ["H", 0.6667, 0.1667, 0.2938], ["H", 0.8333, 0.5, 0.2938], ["H", 0.0, 0.8333, 0.2938], ["H", 1.0, 0.3333, 0.2938], ["Ga", 0.9898, 0.4906, 0.0114], ["Ga", 0.1723, 0.8209, 0.0012], ["Ga", 0.0181, 0.0035, 0.998], ["Ga", 0.1733, 0.3377, 0.9976], ["Ga", 0.326, 0.6802, 0.0005], ["Ga", 0.3469, 0.1652, 0.0027], ["Ga", 0.5022, 0.5066, 0.9984], ["Ga", 0.6747, 0.8414, 0.9969], ["Ga", 0.4992, 0.0169, 0.0018], ["Ga", 0.646, 0.3137, 0.0006], ["Ga", 0.8353, 0.6646, 0.9974], ["Ga", 0.8362, 0.1708, 0.9973], ["N", 0.1573, 0.656, 0.0157], ["N", 0.3252, 0.9907, 0.0139], ["N", 0.1794, 0.1746, 0.0111], ["N", 0.3352, 0.5123, 0.0098], ["N", 0.5028, 0.8434, 0.0094], ["N", 0.5002, 0.3422, 0.0132], ["N", 0.6716, 0.6731, 0.0103], ["N", 0.8451, 0.006, 0.0093], ["N", 0.6737, 0.1668, 0.013], ["N", 0.82, 0.489, 0.0108], ["N", 0.0052, 0.8284, 0.0105], ["N", 0.0035, 0.3295, 0.0121], ["Ga", 0.1687, 0.6684, 0.0504], ["Ga", 0.3321, 0.9988, 0.0491], ["Ga", 0.1678, 0.1675, 0.0472], ["Ga", 0.3336, 0.5011, 0.0466], ["Ga", 0.5019, 0.8349, 0.0469], ["Ga", 0.5, 0.3354, 0.0484], ["Ga", 0.667, 0.6679, 0.0465], ["Ga", 0.835, 0.0004, 0.0461], ["Ga", 0.6687, 0.167, 0.0483], ["Ga", 0.8273, 0.4996, 0.0484], ["Ga", 0.0004, 0.833, 0.0468], ["Ga", 0.0006, 0.3279, 0.0485], ["N", 0.0, 0.5, 0.0594], ["N", 0.1667, 0.8333, 0.0594], ["N", 0.0, 0.0, 0.0594], ["N", 0.1667, 0.3333, 0.0594], ["N", 0.3333, 0.6667, 0.0594], ["N", 0.3333, 0.1667, 0.0594], ["N", 0.5, 0.5, 0.0594], ["N", 0.6667, 0.8333, 0.0594], ["N", 0.5, 0.0, 0.0594], ["N", 0.6667, 0.3333, 0.0594], ["N", 0.8333, 0.6667, 0.0594], ["N", 0.8333, 0.1667, 0.0594], ["Ga", 0.0, 0.5, 0.0953], ["Ga", 0.1667, 0.8333, 0.0953], ["Ga", 0.0, 0.0, 0.0953], ["Ga", 0.1667, 0.3333, 0.0953], ["Ga", 0.3333, 0.6667, 0.0953], ["Ga", 0.3333, 0.1667, 0.0953], ["Ga", 0.5, 0.5, 0.0953], ["Ga", 0.6667, 0.8333, 0.0953], ["Ga", 0.5, 0.0, 0.0953], ["Ga", 0.6667, 0.3333, 0.0953], ["Ga", 0.8333, 0.6667, 0.0953], ["Ga", 0.8333, 0.1667, 0.0953], ["N", 0.1667, 0.6667, 0.1071], ["N", 0.3333, 1.0, 0.1071], ["N", 0.1667, 0.1667, 0.1071], ["N", 0.3333, 0.5, 0.1071], ["N", 0.5, 0.8333, 0.1071], ["N", 0.5, 0.3333, 0.1071], ["N", 0.6667, 0.6667, 0.1071], ["N", 0.8333, 1.0, 0.1071], ["N", 0.6667, 0.1667, 0.1071], ["N", 0.8333, 0.5, 0.1071], ["N", 0.0, 0.8333, 0.1071], ["N", 1.0, 0.3333, 0.1071], ["Ga", 0.1667, 0.6667, 0.143], ["Ga", 0.3333, 1.0, 0.143], ["Ga", 0.1667, 0.1667, 0.143], ["Ga", 0.3333, 0.5, 0.143], ["Ga", 0.5, 0.8333, 0.143], ["Ga", 0.5, 0.3333, 0.143], ["Ga", 0.6667, 0.6667, 0.143], ["Ga", 0.8333, 1.0, 0.143], ["Ga", 0.6667, 0.1667, 0.143], ["Ga", 0.8333, 0.5, 0.143], ["Ga", 0.0, 0.8333, 0.143], ["Ga", 1.0, 0.3333, 0.143], ["N", 0.0, 0.5, 0.1547], ["N", 0.1667, 0.8333, 0.1547], ["N", 0.0, 0.0, 0.1547], ["N", 0.1667, 0.3333, 0.1547], ["N", 0.3333, 0.6667, 0.1547], ["N", 0.3333, 0.1667, 0.1547], ["N", 0.5, 0.5, 0.1547], ["N", 0.6667, 0.8333, 0.1547], ["N", 0.5, 0.0, 0.1547], ["N", 0.6667, 0.3333, 0.1547], ["N", 0.8333, 0.6667, 0.1547], ["N", 0.8333, 0.1667, 0.1547], ["Ga", 0.0, 0.5, 0.1907], ["Ga", 0.1667, 0.8333, 0.1907], ["Ga", 0.0, 0.0, 0.1907], ["Ga", 0.1667, 0.3333, 0.1907], ["Ga", 0.3333, 0.6667, 0.1907], ["Ga", 0.3333, 0.1667, 0.1907], ["Ga", 0.5, 0.5, 0.1907], ["Ga", 0.6667, 0.8333, 0.1907], ["Ga", 0.5, 0.0, 0.1907], ["Ga", 0.6667, 0.3333, 0.1907], ["Ga", 0.8333, 0.6667, 0.1907], ["Ga", 0.8333, 0.1667, 0.1907], ["N", 0.1667, 0.6667, 0.2024], ["N", 0.3333, 1.0, 0.2024], ["N", 0.1667, 0.1667, 0.2024], ["N", 0.3333, 0.5, 0.2024], ["N", 0.5, 0.8333, 0.2024], ["N", 0.5, 0.3333, 0.2024], ["N", 0.6667, 0.6667, 0.2024], ["N", 0.8333, 1.0, 0.2024], ["N", 0.6667, 0.1667, 0.2024], ["N", 0.8333, 0.5, 0.2024], ["N", 0.0, 0.8333, 0.2024], ["N", 1.0, 0.3333, 0.2024], ["H", 0.3333, 1.0, 0.2211], ["H", 0.1667, 0.1667, 0.2211], ["H", 0.3333, 0.5, 0.2211], ["H", 0.5, 0.8333, 0.2211], ["H", 0.6667, 0.6667, 0.2211], ["H", 0.6667, 0.1667, 0.2211], ["H", 0.8333, 0.5, 0.2211], ["H", 0.0, 0.8333, 0.2211], ["H", 1.0, 0.3333, 0.2211], ["O", 0.2582, 0.7651, 0.974], ["La", 0.2875, 0.0535, 0.8854], ["Ba", 0.6781, 0.8171, 0.8159], ["O", 0.616, 0.7577, 0.6012], ["O", 0.5179, 0.7276, 0.914], ["La", 0.1977, 0.1377, 0.6953], ["Ba", 0.3368, 0.6129, 0.6931], ["O", 0.3294, 0.4265, 0.7815], ["Ba", 0.9192, 0.0664, 0.9382], ["O", 0.9051, 0.2235, 0.5474], ["O", 0.1647, 0.9385, 0.6102], ["O", 0.4652, 0.9842, 0.769], ["O", 0.5443, 0.6719, 0.7263], ["Ba", 0.1789, 0.3682, 0.6382], ["O", 0.7408, 0.1188, 0.7289], ["O", 0.3658, 0.3958, 0.6809], ["O", 0.0917, 0.7603, 0.548], ["La", 0.4567, 0.3087, 0.7982], ["O", 0.3918, 0.37, 0.6092], ["O", 0.2979, 0.8828, 0.9084], ["O", 0.8346, 0.2174, 0.9652], ["O", 0.8138, 0.4524, 0.8641], ["O", 0.1621, 0.3416, 0.9641], ["Ba", 0.4076, 0.4015, 0.7373], ["Ba", 0.0743, 0.203, 0.7717], ["O", 0.6363, 0.2389, 0.804], ["O", 0.9974, 0.3369, 0.6035], ["O", 0.4963, 0.4836, 0.8316], ["O", 0.4113, 0.7288, 0.8076], ["O", 0.2025, 0.9472, 0.6682], ["Ba", 0.9947, 0.9147, 0.6434], ["O", 0.1516, 0.1017, 0.9102], ["La", 0.4856, 0.5866, 0.8815], ["Ba", 0.0278, 0.4661, 0.9544], ["La", 0.5466, 0.3423, 0.8596], ["O", 0.4888, 0.1604, 0.9789], ["O", 0.8663, 0.2048, 0.8965], ["La", 0.5271, 0.3426, 0.5739], ["O", 0.0071, 0.0003, 0.5506], ["Ba", 0.8357, 0.2723, 0.8321], ["La", 0.3007, 0.5008, 0.8209], ["O", 0.8546, 0.6533, 0.9646], ["O", 0.6662, 0.8466, 0.5496], ["O", 0.0853, 0.2688, 0.8277], ["Ba", 0.5097, 0.0238, 0.696], ["O", 0.9884, 0.5526, 0.9148], ["Ba", 0.154, 0.6703, 0.8803], ["Ba", 0.0779, 0.7402, 0.697], ["Ba", 0.4661, 0.8795, 0.9412], ["O", 0.7603, 0.5388, 0.5954], ["O", 0.0301, 0.9153, 0.7175], ["La", 0.455, 0.7072, 0.571], ["La", 0.6164, 0.5607, 0.6234], ["O", 0.3604, 0.1487, 0.8399], ["O", 0.5611, 0.3396, 0.7608], ["Ba", 0.2277, 0.7552, 0.6354], ["O", 0.7257, 0.718, 0.6563], ["O", 0.7209, 0.1411, 0.6657], ["O", 0.3324, 0.1694, 0.5515], ["O", 0.2436, 0.1156, 0.7867], ["Ba", 0.8262, 0.3546, 0.6382], ["O", 0.5057, 0.4857, 0.9655], ["O", 0.8676, 0.8201, 0.9165], ["O", 0.0906, 0.8655, 0.8633], ["O", 0.1751, 0.503, 0.5361], ["O", 0.6752, 0.8506, 0.9633], ["Ba", 0.6531, 0.9801, 0.8811], ["O", 0.6602, 0.531, 0.9001], ["Ba", 0.445, 0.9794, 0.817], ["La", 0.7793, 0.358, 0.9022], ["O", 0.3871, 0.1472, 0.7166], ["Ba", 0.8317, 0.775, 0.5693], ["Ba", 0.319, 0.2627, 0.9437], ["O", 0.7022, 0.7699, 0.8626], ["Ba", 0.6217, 0.513, 0.6869], ["O", 0.5589, 0.177, 0.8857], ["Ba", 0.0998, 0.0341, 0.8247], ["Ba", 0.8033, 0.902, 0.7359], ["Ba", 0.9337, 0.2491, 0.6953], ["Ba", 0.1175, 0.2349, 0.5703], ["O", 0.4921, 0.5178, 0.5505], ["O", 0.6707, 0.0189, 0.837], ["O", 0.1259, 0.2438, 0.7258], ["Ba", 0.6843, 0.096, 0.572], ["O", 0.0505, 0.1431, 0.6623], ["La", 0.6723, 0.6612, 0.9397], ["O", 0.2654, 0.7601, 0.7235], ["La", 0.2747, 0.9416, 0.5743], ["La", 0.648, 0.1921, 0.7605], ["Ba", 0.0746, 0.8294, 0.9388], ["Ba", 0.406, 0.732, 0.7589], ["O", 0.7006, 0.3346, 0.5502], ["O", 0.4316, 0.81, 0.6631], ["Ba", 0.6577, 0.9077, 0.6437], ["O", 0.3022, 0.7499, 0.5923], ["O", 0.866, 0.9543, 0.7813], ["Ba", 0.1167, 0.2733, 0.8775], ["O", 0.625, 0.3947, 0.6491], ["O", 0.0793, 0.0191, 0.9664], ["O", 0.4968, 0.142, 0.595], ["O", 0.4582, 0.9365, 0.5495], ["Ba", 0.9672, 0.4899, 0.5716], ["La", 0.8566, 0.7196, 0.8797], ["Ba", 0.2417, 0.9704, 0.7496], ["O", 0.0689, 0.5064, 0.6652], ["O", 0.2706, 0.5381, 0.8646], ["O", 0.3753, 0.3374, 0.8848], ["Ba", 0.3951, 0.1679, 0.6348]]}, "structure_after_r2scan": {"lattice_angstrom": [[9.567, 5.524, 0.0], [-9.567, 5.524, 0.0], [0.0, 0.0, 54.486]], "sites_fractional": [["Ga", 0.0209, 0.5012, 0.5125], ["Ga", 0.1584, 0.8278, 0.517], ["Ga", 0.0008, 0.009, 0.5173], ["Ga", 0.1696, 0.351, 0.5115], ["Ga", 0.3191, 0.6518, 0.5128], ["Ga", 0.333, 0.1676, 0.5183], ["Ga", 0.5005, 0.5007, 0.5174], ["Ga", 0.6691, 0.8387, 0.516], ["Ga", 0.4891, 0.9871, 0.5169], ["Ga", 0.6685, 0.3277, 0.5176], ["Ga", 0.8379, 0.6667, 0.5083], ["Ga", 0.8397, 0.172, 0.5159], ["N", 0.1685, 0.6741, 0.5011], ["N", 0.327, 0.998, 0.5048], ["N", 0.1702, 0.1769, 0.5048], ["N", 0.3435, 0.5022, 0.501], ["N", 0.4935, 0.8232, 0.5038], ["N", 0.5042, 0.3345, 0.5051], ["N", 0.6689, 0.6668, 0.504], ["N", 0.8344, 0.0034, 0.5033], ["N", 0.6622, 0.1586, 0.5048], ["N", 0.842, 0.4983, 0.5048], ["N", 0.0001, 0.84, 0.5032], ["N", 0.9979, 0.3313, 0.5], ["Ga", 0.1674, 0.6689, 0.4662], ["Ga", 0.3327, 0.0001, 0.4687], ["Ga", 0.1678, 0.1677, 0.4683], ["Ga", 0.3354, 0.5005, 0.4662], ["Ga", 0.4993, 0.8326, 0.4679], ["Ga", 0.4999, 0.3331, 0.4689], ["Ga", 0.6641, 0.6666, 0.4675], ["Ga", 0.8341, 0.001, 0.468], ["Ga", 0.6657, 0.1646, 0.4687], ["Ga", 0.8337, 0.4967, 0.4673], ["Ga", 0.0028, 0.8372, 0.4672], ["Ga", 0.9988, 0.3318, 0.4656], ["N", 0.0, 0.5, 0.4555], ["N", 0.1667, 0.8333, 0.4555], ["N", 0.0, 0.0, 0.4555], ["N", 0.1667, 0.3333, 0.4555], ["N", 0.3333, 0.6667, 0.4555], ["N", 0.3333, 0.1667, 0.4555], ["N", 0.5, 0.5, 0.4555], ["N", 0.6667, 0.8333, 0.4555], ["N", 0.5, 0.0, 0.4555], ["N", 0.6667, 0.3333, 0.4555], ["N", 0.8333, 0.6667, 0.4555], ["N", 0.8333, 0.1667, 0.4555], ["Ga", 0.0, 0.5, 0.4196], ["Ga", 0.1667, 0.8333, 0.4196], ["Ga", 0.0, 0.0, 0.4196], ["Ga", 0.1667, 0.3333, 0.4196], ["Ga", 0.3333, 0.6667, 0.4196], ["Ga", 0.3333, 0.1667, 0.4196], ["Ga", 0.5, 0.5, 0.4196], ["Ga", 0.6667, 0.8333, 0.4196], ["Ga", 0.5, 0.0, 0.4196], ["Ga", 0.6667, 0.3333, 0.4196], ["Ga", 0.8333, 0.6667, 0.4196], ["Ga", 0.8333, 0.1667, 0.4196], ["N", 0.1667, 0.6667, 0.4079], ["N", 0.3333, 1.0, 0.4079], ["N", 0.1667, 0.1667, 0.4079], ["N", 0.3333, 0.5, 0.4079], ["N", 0.5, 0.8333, 0.4079], ["N", 0.5, 0.3333, 0.4079], ["N", 0.6667, 0.6667, 0.4079], ["N", 0.8333, 1.0, 0.4079], ["N", 0.6667, 0.1667, 0.4079], ["N", 0.8333, 0.5, 0.4079], ["N", 0.0, 0.8333, 0.4079], ["N", 1.0, 0.3333, 0.4079], ["Ga", 0.1667, 0.6667, 0.3719], ["Ga", 0.3333, 1.0, 0.3719], ["Ga", 0.1667, 0.1667, 0.3719], ["Ga", 0.3333, 0.5, 0.3719], ["Ga", 0.5, 0.8333, 0.3719], ["Ga", 0.5, 0.3333, 0.3719], ["Ga", 0.6667, 0.6667, 0.3719], ["Ga", 0.8333, 1.0, 0.3719], ["Ga", 0.6667, 0.1667, 0.3719], ["Ga", 0.8333, 0.5, 0.3719], ["Ga", 0.0, 0.8333, 0.3719], ["Ga", 1.0, 0.3333, 0.3719], ["N", 0.0, 0.5, 0.3602], ["N", 0.1667, 0.8333, 0.3602], ["N", 0.0, 0.0, 0.3602], ["N", 0.1667, 0.3333, 0.3602], ["N", 0.3333, 0.6667, 0.3602], ["N", 0.3333, 0.1667, 0.3602], ["N", 0.5, 0.5, 0.3602], ["N", 0.6667, 0.8333, 0.3602], ["N", 0.5, 0.0, 0.3602], ["N", 0.6667, 0.3333, 0.3602], ["N", 0.8333, 0.6667, 0.3602], ["N", 0.8333, 0.1667, 0.3602], ["Ga", 0.0, 0.5, 0.3243], ["Ga", 0.1667, 0.8333, 0.3243], ["Ga", 0.0, 0.0, 0.3243], ["Ga", 0.1667, 0.3333, 0.3243], ["Ga", 0.3333, 0.6667, 0.3243], ["Ga", 0.3333, 0.1667, 0.3243], ["Ga", 0.5, 0.5, 0.3243], ["Ga", 0.6667, 0.8333, 0.3243], ["Ga", 0.5, 0.0, 0.3243], ["Ga", 0.6667, 0.3333, 0.3243], ["Ga", 0.8333, 0.6667, 0.3243], ["Ga", 0.8333, 0.1667, 0.3243], ["N", 0.1667, 0.6667, 0.3125], ["N", 0.3333, 1.0, 0.3125], ["N", 0.1667, 0.1667, 0.3125], ["N", 0.3333, 0.5, 0.3125], ["N", 0.5, 0.8333, 0.3125], ["N", 0.5, 0.3333, 0.3125], ["N", 0.6667, 0.6667, 0.3125], ["N", 0.8333, 1.0, 0.3125], ["N", 0.6667, 0.1667, 0.3125], ["N", 0.8333, 0.5, 0.3125], ["N", 0.0, 0.8333, 0.3125], ["N", 1.0, 0.3333, 0.3125], ["H", 0.3333, 1.0, 0.2938], ["H", 0.1667, 0.1667, 0.2938], ["H", 0.3333, 0.5, 0.2938], ["H", 0.5, 0.8333, 0.2938], ["H", 0.6667, 0.6667, 0.2938], ["H", 0.6667, 0.1667, 0.2938], ["H", 0.8333, 0.5, 0.2938], ["H", 0.0, 0.8333, 0.2938], ["H", 1.0, 0.3333, 0.2938], ["Ga", 0.9906, 0.4907, 0.0105], ["Ga", 0.1718, 0.8209, 0.0006], ["Ga", 0.0162, 0.0032, 0.9976], ["Ga", 0.1707, 0.3399, 0.9969], ["Ga", 0.3243, 0.6792, 0.0002], ["Ga", 0.3471, 0.1656, 0.0022], ["Ga", 0.502, 0.5043, 0.9984], ["Ga", 0.6731, 0.8386, 0.9963], ["Ga", 0.4982, 0.0165, 0.0008], ["Ga", 0.645, 0.3136, 0.0002], ["Ga", 0.837, 0.6641, 0.997], ["Ga", 0.8337, 0.1694, 0.9974], ["N", 0.1567, 0.6564, 0.0156], ["N", 0.3249, 0.9905, 0.0137], ["N", 0.1791, 0.1756, 0.0106], ["N", 0.335, 0.5121, 0.0098], ["N", 0.502, 0.8428, 0.0092], ["N", 0.4998, 0.3408, 0.0136], ["N", 0.6724, 0.6717, 0.0101], ["N", 0.8431, 0.0042, 0.0093], ["N", 0.6712, 0.166, 0.013], ["N", 0.8205, 0.4887, 0.011], ["N", 0.0054, 0.8293, 0.0104], ["N", 0.002, 0.3289, 0.0122], ["Ga", 0.1681, 0.668, 0.0502], ["Ga", 0.3323, 0.9989, 0.0487], ["Ga", 0.1682, 0.168, 0.0466], ["Ga", 0.3336, 0.5013, 0.0463], ["Ga", 0.5019, 0.8354, 0.0464], ["Ga", 0.5, 0.3351, 0.0484], ["Ga", 0.6673, 0.6679, 0.0461], ["Ga", 0.8348, 0.0002, 0.0458], ["Ga", 0.6681, 0.1667, 0.048], ["Ga", 0.8273, 0.4992, 0.048], ["Ga", 0.0006, 0.8332, 0.0465], ["Ga", 0.0004, 0.3283, 0.0482], ["N", 0.0, 0.5, 0.0594], ["N", 0.1667, 0.8333, 0.0594], ["N", 0.0, 0.0, 0.0594], ["N", 0.1667, 0.3333, 0.0594], ["N", 0.3333, 0.6667, 0.0594], ["N", 0.3333, 0.1667, 0.0594], ["N", 0.5, 0.5, 0.0594], ["N", 0.6667, 0.8333, 0.0594], ["N", 0.5, 0.0, 0.0594], ["N", 0.6667, 0.3333, 0.0594], ["N", 0.8333, 0.6667, 0.0594], ["N", 0.8333, 0.1667, 0.0594], ["Ga", 0.0, 0.5, 0.0953], ["Ga", 0.1667, 0.8333, 0.0953], ["Ga", 0.0, 0.0, 0.0953], ["Ga", 0.1667, 0.3333, 0.0953], ["Ga", 0.3333, 0.6667, 0.0953], ["Ga", 0.3333, 0.1667, 0.0953], ["Ga", 0.5, 0.5, 0.0953], ["Ga", 0.6667, 0.8333, 0.0953], ["Ga", 0.5, 0.0, 0.0953], ["Ga", 0.6667, 0.3333, 0.0953], ["Ga", 0.8333, 0.6667, 0.0953], ["Ga", 0.8333, 0.1667, 0.0953], ["N", 0.1667, 0.6667, 0.1071], ["N", 0.3333, 1.0, 0.1071], ["N", 0.1667, 0.1667, 0.1071], ["N", 0.3333, 0.5, 0.1071], ["N", 0.5, 0.8333, 0.1071], ["N", 0.5, 0.3333, 0.1071], ["N", 0.6667, 0.6667, 0.1071], ["N", 0.8333, 1.0, 0.1071], ["N", 0.6667, 0.1667, 0.1071], ["N", 0.8333, 0.5, 0.1071], ["N", 0.0, 0.8333, 0.1071], ["N", 1.0, 0.3333, 0.1071], ["Ga", 0.1667, 0.6667, 0.143], ["Ga", 0.3333, 1.0, 0.143], ["Ga", 0.1667, 0.1667, 0.143], ["Ga", 0.3333, 0.5, 0.143], ["Ga", 0.5, 0.8333, 0.143], ["Ga", 0.5, 0.3333, 0.143], ["Ga", 0.6667, 0.6667, 0.143], ["Ga", 0.8333, 1.0, 0.143], ["Ga", 0.6667, 0.1667, 0.143], ["Ga", 0.8333, 0.5, 0.143], ["Ga", 0.0, 0.8333, 0.143], ["Ga", 1.0, 0.3333, 0.143], ["N", 0.0, 0.5, 0.1547], ["N", 0.1667, 0.8333, 0.1547], ["N", 0.0, 0.0, 0.1547], ["N", 0.1667, 0.3333, 0.1547], ["N", 0.3333, 0.6667, 0.1547], ["N", 0.3333, 0.1667, 0.1547], ["N", 0.5, 0.5, 0.1547], ["N", 0.6667, 0.8333, 0.1547], ["N", 0.5, 0.0, 0.1547], ["N", 0.6667, 0.3333, 0.1547], ["N", 0.8333, 0.6667, 0.1547], ["N", 0.8333, 0.1667, 0.1547], ["Ga", 0.0, 0.5, 0.1907], ["Ga", 0.1667, 0.8333, 0.1907], ["Ga", 0.0, 0.0, 0.1907], ["Ga", 0.1667, 0.3333, 0.1907], ["Ga", 0.3333, 0.6667, 0.1907], ["Ga", 0.3333, 0.1667, 0.1907], ["Ga", 0.5, 0.5, 0.1907], ["Ga", 0.6667, 0.8333, 0.1907], ["Ga", 0.5, 0.0, 0.1907], ["Ga", 0.6667, 0.3333, 0.1907], ["Ga", 0.8333, 0.6667, 0.1907], ["Ga", 0.8333, 0.1667, 0.1907], ["N", 0.1667, 0.6667, 0.2024], ["N", 0.3333, 1.0, 0.2024], ["N", 0.1667, 0.1667, 0.2024], ["N", 0.3333, 0.5, 0.2024], ["N", 0.5, 0.8333, 0.2024], ["N", 0.5, 0.3333, 0.2024], ["N", 0.6667, 0.6667, 0.2024], ["N", 0.8333, 1.0, 0.2024], ["N", 0.6667, 0.1667, 0.2024], ["N", 0.8333, 0.5, 0.2024], ["N", 0.0, 0.8333, 0.2024], ["N", 1.0, 0.3333, 0.2024], ["H", 0.3333, 1.0, 0.2211], ["H", 0.1667, 0.1667, 0.2211], ["H", 0.3333, 0.5, 0.2211], ["H", 0.5, 0.8333, 0.2211], ["H", 0.6667, 0.6667, 0.2211], ["H", 0.6667, 0.1667, 0.2211], ["H", 0.8333, 0.5, 0.2211], ["H", 0.0, 0.8333, 0.2211], ["H", 1.0, 0.3333, 0.2211], ["O", 0.2566, 0.7634, 0.974], ["La", 0.2959, 0.0452, 0.882], ["Ba", 0.6439, 0.7713, 0.8154], ["O", 0.6487, 0.7778, 0.5992], ["O", 0.503, 0.6825, 0.9144], ["La", 0.1122, 0.0497, 0.693], ["Ba", 0.2918, 0.5815, 0.693], ["O", 0.2866, 0.3848, 0.7789], ["Ba", 0.9014, 0.058, 0.938], ["O", 0.8922, 0.23, 0.5474], ["O", 0.0861, 0.8666, 0.6019], ["O", 0.4412, 0.939, 0.7692], ["O", 0.5108, 0.6408, 0.7263], ["Ba", 0.1779, 0.3665, 0.6394], ["O", 0.716, 0.0836, 0.729], ["O", 0.3804, 0.4045, 0.6777], ["O", 0.1015, 0.7679, 0.5484], ["La", 0.403, 0.2594, 0.7925], ["O", 0.4104, 0.3899, 0.6133], ["O", 0.3126, 0.871, 0.9053], ["O", 0.8269, 0.2121, 0.9655], ["O", 0.8077, 0.4329, 0.8606], ["O", 0.1564, 0.3517, 0.9639], ["Ba", 0.3743, 0.3449, 0.7267], ["Ba", 0.0396, 0.1733, 0.7677], ["O", 0.6129, 0.217, 0.8062], ["O", 0.001, 0.3512, 0.6028], ["O", 0.4807, 0.4578, 0.8255], ["O", 0.3679, 0.6855, 0.8083], ["O", 0.0906, 0.8703, 0.6641], ["Ba", 0.9433, 0.9171, 0.6354], ["O", 0.1672, 0.0866, 0.9108], ["La", 0.4819, 0.5489, 0.8804], ["Ba", 0.0001, 0.4652, 0.9529], ["La", 0.5465, 0.3129, 0.8482], ["O", 0.4883, 0.1624, 0.9786], ["O", 0.8524, 0.1808, 0.8951], ["La", 0.5181, 0.3428, 0.5767], ["O", 0.0097, 0.0209, 0.5502], ["Ba", 0.8134, 0.2235, 0.8331], ["La", 0.2743, 0.4601, 0.8206], ["O", 0.8654, 0.6467, 0.9647], ["O", 0.6755, 0.8511, 0.549], ["O", 0.0608, 0.2291, 0.8298], ["Ba", 0.4816, 0.9872, 0.6977], ["O", 0.9774, 0.5427, 0.9116], ["Ba", 0.1577, 0.653, 0.8785], ["Ba", 0.0263, 0.683, 0.6962], ["Ba", 0.4486, 0.8358, 0.9397], ["O", 0.7537, 0.523, 0.5963], ["O", 0.9652, 0.8514, 0.7178], ["La", 0.4779, 0.7221, 0.5717], ["La", 0.6296, 0.5831, 0.6238], ["O", 0.3334, 0.1192, 0.8342], ["O", 0.4961, 0.245, 0.7555], ["Ba", 0.1725, 0.734, 0.6348], ["O", 0.692, 0.7583, 0.654], ["O", 0.662, 0.1312, 0.6628], ["O", 0.3337, 0.1658, 0.5519], ["O", 0.1898, 0.0695, 0.783], ["Ba", 0.8176, 0.3551, 0.6378], ["O", 0.507, 0.4764, 0.966], ["O", 0.8625, 0.8162, 0.9158], ["O", 0.0903, 0.8489, 0.8635], ["O", 0.1712, 0.5002, 0.5362], ["O", 0.6725, 0.8422, 0.9628], ["Ba", 0.6347, 0.9474, 0.881], ["O", 0.6648, 0.5154, 0.9024], ["Ba", 0.4174, 0.9428, 0.8173], ["La", 0.7647, 0.3411, 0.8978], ["O", 0.3252, 0.0898, 0.7064], ["Ba", 0.8691, 0.7913, 0.5704], ["Ba", 0.3078, 0.2608, 0.944], ["O", 0.694, 0.7337, 0.8614], ["Ba", 0.6382, 0.5967, 0.6882], ["O", 0.5593, 0.1563, 0.8768], ["Ba", 0.0628, 0.9963, 0.8226], ["Ba", 0.7598, 0.8658, 0.7395], ["Ba", 0.894, 0.2147, 0.6921], ["Ba", 0.111, 0.2581, 0.5695], ["O", 0.4787, 0.5136, 0.5505], ["O", 0.6384, 0.9717, 0.8374], ["O", 0.0933, 0.205, 0.7218], ["Ba", 0.6796, 0.1024, 0.5736], ["O", 0.0286, 0.1363, 0.6599], ["La", 0.6751, 0.6467, 0.939], ["O", 0.2234, 0.7211, 0.7247], ["La", 0.2837, 0.9486, 0.5773], ["La", 0.6264, 0.144, 0.7632], ["Ba", 0.0814, 0.8413, 0.936], ["Ba", 0.3573, 0.6733, 0.7595], ["O", 0.6881, 0.3338, 0.5508], ["O", 0.3683, 0.784, 0.6647], ["Ba", 0.5716, 0.8989, 0.6365], ["O", 0.366, 0.8019, 0.5994], ["O", 0.8263, 0.9392, 0.7837], ["Ba", 0.1093, 0.2439, 0.8774], ["O", 0.6707, 0.4571, 0.6538], ["O", 0.0734, 0.0196, 0.9659], ["O", 0.4877, 0.1474, 0.5983], ["O", 0.4601, 0.9405, 0.5495], ["Ba", 0.9455, 0.491, 0.5719], ["La", 0.8572, 0.7011, 0.8801], ["Ba", 0.2277, 0.9426, 0.7467], ["O", 0.0387, 0.4701, 0.6672], ["O", 0.2617, 0.5035, 0.865], ["O", 0.3828, 0.3076, 0.8784], ["Ba", 0.4384, 0.2341, 0.6494]]}, "definitions": "The barrier for holes is the channel's valence edge less the insulator's, and that for electrons is the insulator's conduction edge less the channel's. By our own rule, the glass's valence edge passes over one filled level for every 20 anions, which in oxides usually puts it 0.2 to 0.7 eV under the highest, and with nitrogen can put it further. Its conduction edge passes over up to as many empty levels that are spread over fewer than ten atoms.", "run_times": ["r²SCAN and HSE06 on the channel's crystal (4 atoms): 11 s on 16 vCPUs (Intel Xeon).", "melt, quench and vibrations of the glass with PET-MAD, 6 runs (86 atoms): 1,152 to 1,899 s each on 4 vCPUs (AMD EPYC).", "r²SCAN relaxation of the glass in the DFT code, 6 runs (86 atoms): 140 to 1,143 s each on 16 vCPUs (AMD EPYC, Intel Xeon).", "levels of the glass in the DFT code, once with HSE06 and twice with dielectric-dependent PBE0, 6 runs (86 atoms): 268 to 925 s each on 16 vCPUs (AMD EPYC, Intel Xeon).", "melt and quench of the insulator on the channel with PET-MAD, 10 runs (276 atoms): 622 to 3,044 s each on 16 vCPUs (AMD EPYC, Intel Xeon).", "r²SCAN relaxation of the stack in the DFT code, 10 runs (366 atoms): 561 to 1,652 s each on 16 vCPUs (AMD EPYC, Intel Xeon)."]}